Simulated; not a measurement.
{"formula": "LiSrCoF6", "space_group": "P2_1/c", "property": "electronic permittivity and Born charges", "method": {"name": "HSE06 perturbation theory, with the ions held, on the structure from r²SCAN+U (U = 2.3 eV on Co), in its magnetic order", "program": "dft", "known_error": "In our tests of HSE06 on 15 magnetic insulators, beside four in which it gave no value or didn't finish, the electronic permittivity was typically 6% from the measured one, and no crystal's mean error was much over 10%, except in two compounds of Eu, whose values were 20 and 51% too high."}, "notes": ["The indices and the reflectance, at normal incidence, hold well below the gap and above the vibrations, and the polarisability is by Clausius and Mossotti's relation. A single permittivity is a mean over directions, and the single index and the reflectance follow from the mean electronic permittivity. The principal indices are listed lowest first, and the birefringence is their spread.", "Tensors have x along a and y in the plane of a and b, and a Born tensor is that of the atom at its site's listed position, with a row for each direction of the field. An element's sites are numbered in the structure's order.", "The structure's stability wasn't tested in HSE06.", "The remaining notes are on the crystal's structure and ground state.", "In our tests on five chlorides and bromides, the gap in r²SCAN with a U was up to 1.5 eV too narrow. We have tested no fluoride, whose gap may be several eV too narrow.", "r²SCAN+U can choose the wrong magnetic order, or give one to a crystal that really has none."], "caution": "The crystal's structure or ground state is in some doubt; see the notes after the results.", "structure": {"cell": {"a": 5.317, "b": 8.605, "c": 10.236, "beta": 93.13}, "sites": [["Li", "4e", 0.2085, 0.0793, 0.2525], ["Sr", "4e", 0.2514, 0.7, 0.501], ["Co", "4e", 0.2934, 0.0825, 0.7415], ["F", "4e", 0.0228, 0.0443, 0.863], ["F", "4e", 0.1127, 0.2334, 0.6364], ["F", "4e", 0.1376, 0.5833, 0.1529], ["F", "4e", 0.3842, 0.2439, 0.3476], ["F", "4e", 0.4081, 0.5965, 0.8547], ["F", "4e", 0.5137, 0.5358, 0.3646]], "relaxed_in": "r²SCAN+U (U = 2.3 eV on Co)", "starting_structure": "a measured one from the Crystallography Open Database"}, "values": {"electronic_permittivity": 2.25, "refractive_index": 1.5, "principal_refractive_indices": [1.485, 1.507, 1.508], "birefringence": 0.023, "reflectance_below_the_gap": 0.04, "electronic_polarisability_Å3_per_formula_unit": 8.2, "electronic_permittivity_tensor": [[2.25, 0, 0.03], [0, 2.27, 0], [0.03, 0, 2.22]], "born_charges_e": [{"site": "Li", "mean": 1.06, "tensor": [[1.2, -0.03, 0], [0.07, 1.18, 0.03], [0.01, 0.01, 0.81]]}, {"site": "Sr", "mean": 2.55, "tensor": [[2.49, 0.13, 0.07], [-0.19, 2.43, 0], [0.08, -0.03, 2.73]]}, {"site": "Co", "mean": 3.1, "tensor": [[3.08, 0.09, 0.09], [0.16, 3.25, 0.11], [0.09, 0.06, 2.96]]}, {"site": "F1", "mean": -1.15, "tensor": [[-1.39, 0.05, 0.45], [0.01, -0.92, 0.01], [0.39, -0.01, -1.13]]}, {"site": "F2", "mean": -1.13, "tensor": [[-1.17, 0.34, -0.43], [0.33, -1.15, 0.34], [-0.45, 0.34, -1.07]]}, {"site": "F3", "mean": -1.13, "tensor": [[-0.88, 0.19, -0.08], [0.26, -1.47, 0.52], [-0.09, 0.51, -1.03]]}, {"site": "F4", "mean": -1.1, "tensor": [[-0.92, 0.15, -0.33], [0.13, -1.28, 0.32], [-0.31, 0.26, -1.08]]}, {"site": "F5", "mean": -1.1, "tensor": [[-1.33, 0.14, 0.41], [0.11, -0.92, -0.2], [0.43, -0.23, -1.07]]}, {"site": "F6", "mean": -1.11, "tensor": [[-1.08, -0.07, -0.18], [-0.07, -1.11, -0.29], [-0.14, -0.27, -1.14]]}]}, "ground_state": {"method": "r²SCAN+U", "program": "dft", "energy_above_hull_meV_per_atom": 0, "magnetic_order": "antiferromagnetic", "kind_of_order_is_decided_in_this_method": false}, "notes_on_the_results": {"notes": ["The remaining notes are on the crystal's structure and ground state.", "The magnetic order is undecided, since the lowest states are too close to rank with confidence."]}, "run_times": {"this_property": ["HSE06 single point (72 atoms, 6 k-points, spin-polarised): 2.2 h on 16 vCPUs (Intel Xeon).", "HSE06 DFPT permittivity and Born charges with their ground state (72 atoms, 6 k-points, further k-points of its own for the field's response, spin-polarised): 30 min on 32 vCPUs (Intel Xeon).", "Together these used 50 vCPU-hours."]}}